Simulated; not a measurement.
{"formula": "Mn2IrSi", "space_group": "I-4m2", "property": "magnetic ground state among collinear orders", "method": {"name": "r²SCAN", "program": "dft", "known_error": "On metals of V to Ni other than oxides and halides in our tests, it told rightly whether a magnet has a net moment or is an antiferromagnet in 82 of 96, made strong magnets' net moments 14% too large on average, and gave moments to 13 of 22 that have no magnetic order. Its competing phases and elements may have used any of our builds. Put on one zero, their energies agreed within 0.13 meV per atom in nine of ten, but about one magnetic run in fifty ended in another state."}, "notes": ["The moments are spins alone, and a site's is that within a sphere whose radius is about 0.4 of its atom's shortest bond.", "A label such as Mn1 counts that element's sites, in the structure's order.", "The values with spin–orbit coupling rest on a further run, with no atom moved and the spins started along c. All the others leave it out.", "Plain r²SCAN's moments in the antiferromagnetic metals that we tested were about right where the measured ones are large, but 1 to 2 μB too high where those are about 2 μB or less. Plain r²SCAN also gives moments, small or large, to many metals that have no magnetic order.", "r²SCAN's large moments on Mn made several metals' volumes over 5% too large in our tests."], "caution": "Some of these results are doubtful; see the notes after them.", "values": {"magnetic_order": "antiferromagnetic", "kind_of_order_is_decided_in_this_method": false, "net_moment_μB_per_formula_unit": 0.0, "site_moments_μB": {"Mn1": [3.32, -3.32], "Mn2": [3.48, -3.48], "Ir": [0.13, -0.13], "Si": [0.03, -0.03]}, "with_spin_orbit": {"sizes_of_spin_moments_μB": {"Mn": {"from": 3.31, "to": 3.48}}}, "without_it_on_the_same_k_points": {"sizes_of_spin_moments_μB": {"Mn": {"from": 3.32, "to": 3.48}}}, "list_of_orders": [{"order": "spins opposed in all of the Mn1–Mn2 pairs at 2.62 Å and none of the Mn1–Mn1 pairs at 3.87 Å", "energy_meV_per_magnetic_atom": -250}, {"order": "the ground state's order (spins opposed in 3/4 of the Mn1–Mn2 pairs at 2.62 Å and half of the Mn1–Mn1 pairs at 3.87 Å)", "energy_meV_per_magnetic_atom": -245}, {"order": "spins opposed in half of the Mn1–Mn2 pairs at 2.62 Å and none of the Mn1–Mn1 pairs at 3.87 Å", "energy_meV_per_magnetic_atom": -146}, {"order": "parallel spins", "energy_meV_per_magnetic_atom": 0}]}, "structure": {"cell": {"a": 3.867, "c": 7.065}, "sites": [["Mn", "2a", 0, 0, 0], ["Mn", "2c", 0, 0.5, 0.25], ["Ir", "2b", 0, 0, 0.5], ["Si", "2d", 0, 0.5, 0.75]], "relaxed_in": "r²SCAN", "starting_structure": "a calculated one from the Alexandria database"}, "ground_state": {"method": "r²SCAN", "program": "dft", "energy_above_hull_meV_per_atom": 100}, "notes_on_the_results": {"notes": ["By their coarse meshes of k-points, the list's energies can be several meV off.", "The magnetic order is undecided, since the lowest states are too close to rank with confidence. One of them has a net moment of 0.6 μB per formula unit, and the values are for another. Spins are opposed in 3/4 of the Mn1–Mn2 pairs at 2.62 Å.", "This is the lowest state found from 18 collinear starts. The list's distances and energies, per Mn, are from rougher runs with fewer k-points, on one structure close to the final one. With the two compared states relaxed and with the full k-points, this state lies 251 meV per Mn below parallel spins. The order that is lowest in the list has no final run to set against this one, so the pattern of the opposed spins is in doubt. The list leaves out further states, from −116 up.", "In its magnetic order, a distortion strains the crystal by up to 1.9% and shifts atoms by up to 0.05 Å, which is averaged out in the structure that is given."]}}